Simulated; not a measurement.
{"formula": "LiBeGaCl4", "space_group": "P2_1/m", "property": "electric field gradients and quadrupole couplings", "method": {"name": "r²SCAN+rVV10", "program": "dft", "known_error": "In our tests on 74 crystals, 83 quadrupole couplings of various elements lay typically 10% from the measured ones, and within 25% four times in five, though small ones can be far off."}, "notes": ["The gradients are for atoms at rest. Vzz is the tensor's principal value of largest size. A coupling is the size of eQVzz/h, for the isotope's tabulated quadrupole moment Q (Stone, IAEA, INDC(NDS)-0833, 2021). A site's number counts its element's sites in the structure's order.", "The remaining notes are on the crystal's structure and ground state.", "The gap of a halide in r²SCAN+rVV10 is typically 25 to 35% too narrow, by our tests."], "caution": "Some of these results are doubtful; see the notes after them.", "structure": {"cell": {"a": 5.954, "b": 6.597, "c": 8.384, "beta": 114.61}, "sites": [["Li", "2e", 0.1654, 0.25, 0.417], ["Be", "2e", 0.6037, 0.25, 0.317], ["Ga", "2e", 0.6375, 0.25, 0.9037], ["Cl", "2e", 0.248, 0.25, 0.1442], ["Cl", "2e", 0.6181, 0.25, 0.5631], ["Cl", "4f", 0.213, 0.5067, 0.7171]], "relaxed_in": "r²SCAN+rVV10", "starting_structure": "a calculated one from the Alexandria database"}, "values": {"sites": {"Li": {"Vzz_1e21_V_per_m2": -0.067, "asymmetry": 0.64, "isotope": "7Li", "quadrupole_coupling_size_MHz": 0.065, "highest_NQR_line_MHz": 0.034}, "Be": {"Vzz_1e21_V_per_m2": -0.059, "asymmetry": 0.47, "isotope": "9Be", "quadrupole_coupling_size_MHz": 0.076, "highest_NQR_line_MHz": 0.039}, "Ga": {"Vzz_1e21_V_per_m2": -1.68, "asymmetry": 0.2, "isotope": "69Ga", "quadrupole_coupling_size_MHz": 6.95, "highest_NQR_line_MHz": 3.5}, "Cl1": {"Vzz_1e21_V_per_m2": 7.41, "asymmetry": 0.15, "Vzz_axis": "towards a neighbouring Be", "isotope": "35Cl", "quadrupole_coupling_size_MHz": 14.6, "highest_NQR_line_MHz": 7.35}, "Cl2": {"Vzz_1e21_V_per_m2": 10.9, "asymmetry": 0.34, "Vzz_axis": "along c (towards a neighbouring Be)", "isotope": "35Cl", "quadrupole_coupling_size_MHz": 21.6, "highest_NQR_line_MHz": 11.0}, "Cl3": {"Vzz_1e21_V_per_m2": 5.39, "asymmetry": 0.92, "Vzz_axis": "towards a neighbouring Be", "isotope": "35Cl", "quadrupole_coupling_size_MHz": 10.6, "highest_NQR_line_MHz": 6.02}}}, "ground_state": {"method": "r²SCAN+rVV10", "program": "dft", "energy_above_hull_meV_per_atom": 94, "magnetic_order": "none"}, "notes_on_the_results": {"notes": ["By Löwdin's projections, Cl1's p orbital along the axis of Vzz holds 1.70 electrons, and the two across it 1.87 each on average; Cl2's p orbital along the axis of Vzz holds 1.65 electrons, and the two across it 1.90 each on average; Cl3's p orbital along the axis of Vzz holds 1.72 electrons, and the two across it 1.85 each on average. These counts move charge from anions to cations, so they compare only between sites with like neighbours, and to about 0.03 electron. In our tests such counts followed large changes of a gradient, but not always those of about 10%.", "Where the asymmetry is near 1, Vzz's sign and axis say little.", "The remaining notes are on the crystal's structure and ground state.", "The crystal's relaxation moved far from the starting structure."]}, "run_times": {"this_property": ["r²SCAN+rVV10 single point with electric field gradients (14 atoms, 150 k-points): 10 s on 16 vCPUs (Intel Xeon).", "r²SCAN+rVV10 single point (14 atoms, 150 k-points): 13 s on 16 vCPUs (Intel Xeon).", "Together these used 6.1 vCPU-minutes."]}}